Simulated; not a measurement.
{"material": "amorphous LaAlO₃", "defect": "W in place of Al", "method": "These results are calculated by density functional theory, in the hybrid HSE06 unless a key names another functional. The film is modelled by 6 periodic cells, with no surface, which were chosen from 8 for a low energy and a wide gap. First the learned potential PET-MAD-S 1.6 quenched them from the melt at about 60 K/ps, with springs to keep hot anions from pairing. r²SCAN then aged each by keeping whichever of over 100 local disturbances lowered it, and r²SCAN+rVV10 relaxed it to zero stress. Plain r²SCAN then relaxed its atoms once more. Each site is a random Al atom of a cell. The film only relaxes about the defect, and isn't melted or annealed with it, so an impurity that was there during growth may be bonded otherwise. Our plane-wave PAW DFT code relaxed each charge at fixed volume and spin, first in r²SCAN (500 eV) from distorted starts and from the neighbouring charges' structures, and then in HSE06 (450 eV) from the best of those, at the k-point (¼, ¼, ¼), with Γ too for the band edges. Spin–orbit coupling and zero-point motion are left out. Charged cells have Kumagai and Oba's correction, and vertical levels that of Gake et al., both in our own code, with the film's dielectric constants from perturbation theory in r²SCAN, at Γ in one to three of its cells.", "known_error": "In our tests, mostly on vacancies, H and main-group guests in oxides and nitrides, a site's thermodynamic level in HSE06 moved by 0.05 eV in VASP at the same structures (root mean square), by 0.2 in a cell four times as large, and by 0.2 with 60% more starts, which moved a mean of six sites by 0.1. Most hardly moved, and a few by 1 eV or more. Those starts moved HSE06's vertical levels by 0.4 eV, and formation energies in both HSE06 and r²SCAN by 0.2, apart from two sites in Si₃N₄. Where we compared them, HSE06's gaps of such cells lay from about 1.5 eV under measured ones (SiO₂ and AlN) to about 1 over (Nb₂O₅), so whether a level near an edge is in a real film's gap isn't settled.", "check_against_measurements": "In HSE06, eleven vertical levels in amorphous oxides were 0.9 eV from measured absorption, photoemission and detrapping energies (root mean square), which misses our bar of 0.6, though an absorption also has the attraction that these leave out. The error in a change was 1.2 eV, against 2.1 for predicting none. HSE06's thermodynamic levels in two silicate glasses failed against redox potentials in melts: under 80% of pairs were in order, and changes were worse than predicting none. A melt compensates each charge and these cells don't, and the errors follow the defect's charge, by about 1 eV for each unit.", "definitions": "A level is the Fermi level at which two relaxed charges are equal in energy, whatever barrier lies between them. A vertical level keeps the atoms of its first charge, and has no attraction between electron and hole. Each method's edges are its own highest filled and lowest empty levels of the same cell with nothing added. They can be tail states, and they and the film's own traps can lie on the miscoordinated atoms that a fast quench leaves. U is the level at which a charge gains an electron less that at which it loses one. It is given only at sites where every carrier is on or beside the defect, and the spin on the W changes in both steps with no bond between anions made or broken, so its mean needn't be the difference of the mean levels. A carrier counts as spread if under about half of it lies in a sphere of 15 atoms' volume. So small a cell can't hold a shallow, hydrogen-like state. A state with no unpaired electron is spin-restricted. Each method has its own state of each charge, which is the lowest that it found, except that one with a spread carrier has to be 0.7 eV lower to count, and one with a carrier trapped elsewhere 0.5 eV. Charges that weren't tried can be lower, as the film itself can trap further carriers. A bond is any contact within 0.45 Å of the covalent radii's sum that no third atom bridges at over 80°. Formation energies have the Fermi level at the method's own valence edge, and exchange atoms with bcc W and fcc Al. They leave out what the glass itself gained, where undoing the defect shows a gain. If the W held all the change, its formal valence would be the charge plus 3. An atom's spin or share is that in its Voronoi cell.", "charges_tried": ["+3", "+2", "+1", "0", "−1"], "site": "4 of 6", "place_angstrom": [4.44, 10.61, 8.64], "bonds_of_the_Al_that_was_there_in_r2scan": "O at 1.74, O at 1.79, O at 1.80, O at 2.01, O at 2.04 Å", "the_host_cells_atoms_by_number_of_bonds_in_r2scan": {"Al": {"4": 18, "5": 3}, "La": {"5": 1, "6": 6, "7": 10, "8": 4}, "O": {"3": 24, "4": 37, "5": 2}}, "structure_before_relaxing_made_from_the_r2scan_host": {"lattice_angstrom": [[11.902, 0.351, 0.035], [0.346, 11.219, -0.423], [0.026, -0.409, 11.36]], "positions_angstrom": {"Al1": [9.3, 8.89, 8.03], "Al2": [11.75, 7.16, 7.25], "Al3": [11.86, 4.49, 6.2], "Al4": [4.35, 1.67, 6.8], "Al5": [8.43, 8.56, 0.82], "Al6": [2.98, 4.96, 9.39], "Al7": [7.0, 9.37, 9.69], "Al8": [3.85, 4.18, 2.3], "Al9": [6.9, 2.57, 5.66], "Al10": [3.5, 7.81, 3.26], "Al11": [11.81, 8.93, 9.89], "Al12": [4.52, 2.49, 10.44], "Al13": [7.47, 3.2, 0.11], "Al14": [6.92, 3.77, 2.6], "Al15": [9.24, 3.97, 4.76], "Al16": [11.14, 1.96, 3.05], "Al17": [2.06, 10.48, 10.51], "Al18": [3.44, 1.39, 0.8], "Al19": [4.9, 1.44, 3.65], "Al20": [9.99, 2.93, 9.36], "La21": [5.13, 9.78, 1.43], "La22": [1.77, 1.89, 4.65], "La23": [2.36, 7.33, 0.39], "La24": [8.06, 5.72, 7.54], "La25": [3.8, 4.68, 5.91], "La26": [9.76, 8.42, 4.97], "La27": [6.03, 10.13, 5.41], "La28": [9.62, 0.05, 11.1], "La29": [11.67, 9.86, 2.2], "La30": [1.97, 9.15, 6.77], "La31": [8.18, 0.57, 3.15], "La32": [9.5, 5.98, 2.02], "La33": [11.05, 5.88, 10.09], "La34": [6.25, 5.96, 11.46], "La35": [5.01, 7.25, 8.21], "La36": [10.38, 0.74, 6.16], "La37": [7.34, 1.38, 8.5], "La38": [1.22, 1.65, 8.37], "La39": [0.93, 6.02, 3.69], "La40": [6.2, 6.78, 4.0], "La41": [1.05, 3.59, 0.58], "O42": [6.67, 6.02, 9.24], "O43": [5.27, 9.36, 9.53], "O44": [6.36, 11.12, 3.05], "O45": [8.87, 2.27, 10.58], "O46": [7.46, 8.31, 5.11], "O47": [4.96, 0.54, 7.99], "O48": [7.23, 2.28, 1.58], "O49": [0.37, 2.91, 2.79], "O50": [3.19, 5.73, 7.82], "O51": [6.2, 2.88, 10.28], "O52": [7.64, 4.69, 0.99], "O53": [12.26, 10.57, 10.26], "O54": [4.11, 6.01, 10.33], "O55": [9.74, 10.0, 6.77], "O56": [2.66, 10.66, 8.82], "O57": [8.08, 4.72, 3.63], "O58": [3.86, 3.14, 0.79], "O59": [9.28, 10.05, 1.13], "O60": [11.23, 5.34, 0.81], "O61": [9.39, 4.5, 8.97], "O62": [1.52, 5.15, 10.35], "O63": [2.8, 2.41, 6.84], "O64": [12.05, 8.43, -0.02], "O65": [2.43, 5.17, 1.93], "O66": [9.97, 7.36, 7.38], "O67": [11.64, 3.03, 9.91], "O68": [3.3, 3.22, 9.47], "O69": [9.7, 1.56, 8.29], "O70": [3.51, 6.43, 4.32], "O71": [8.2, 3.64, 6.13], "O72": [6.38, 2.58, 3.97], "O73": [10.9, 7.7, 3.02], "O74": [7.8, 10.93, 9.62], "O75": [3.91, 0.74, 2.31], "O76": [11.94, 5.48, 7.62], "O77": [9.17, 7.18, 0.04], "O78": [2.93, 9.75, 0.13], "O79": [1.45, 4.36, 5.23], "O80": [5.48, 4.82, 2.44], "O81": [4.25, 0.88, 5.23], "O82": [11.83, 2.78, 6.47], "O83": [4.68, 8.94, 3.89], "O84": [0.63, 7.84, 8.44], "O85": [10.08, 10.42, 3.91], "O86": [5.85, 6.05, 6.28], "O87": [10.1, 9.11, 9.56], "O88": [4.31, 0.71, 10.6], "O89": [1.86, 8.15, 2.77], "O90": [4.45, 7.54, 1.73], "O91": [7.6, 8.51, 8.27], "O92": [3.75, 3.02, 3.64], "O93": [6.97, 8.97, -0.08], "O94": [0.71, -0.14, 6.87], "O95": [4.27, 9.36, 7.08], "O96": [5.56, 2.94, 6.74], "O97": [7.63, 7.64, 2.16], "O98": [1.78, 1.26, 0.33], "O99": [10.35, 1.06, 1.81], "O100": [12.06, 0.73, 3.94], "O101": [12.3, 7.82, 5.73], "O102": [7.41, 0.93, 6.06], "O103": [10.54, 5.09, 5.1], "O104": [9.74, 2.4, 4.11], "W105": [4.44, 10.61, 8.64]}}, "gap_in_hse06_ev": 5.37, "gap_in_r2scan_ev": 4.31, "levels": [{"charges": "+3/+2", "above_valence_edge_in_hse06_ev": 2.8, "below_conduction_edge_in_hse06_ev": 2.57, "above_valence_edge_in_r2scan_ev": 2.16}, {"charges": "+2/+1", "above_valence_edge_in_hse06_ev": 3.45, "below_conduction_edge_in_hse06_ev": 1.93, "above_valence_edge_in_r2scan_ev": 2.6}, {"charges": "+1/0", "above_valence_edge_in_hse06_ev": 3.51, "below_conduction_edge_in_hse06_ev": 1.86, "above_valence_edge_in_r2scan_ev": 2.7}, {"charges": "0/−1", "above_valence_edge_in_hse06_ev": 4.24, "below_conduction_edge_in_hse06_ev": 1.13, "above_valence_edge_in_r2scan_ev": 3.51}], "vertical_levels": [{"from_charge": "+3", "to_charge": "+2", "above_valence_edge_in_hse06_ev": 4.0, "below_conduction_edge_in_hse06_ev": 1.37}, {"from_charge": "+2", "to_charge": "+3", "above_valence_edge_in_hse06_ev": 1.44, "below_conduction_edge_in_hse06_ev": 3.93}, {"from_charge": "+2", "to_charge": "+1", "above_valence_edge_in_hse06_ev": 4.8, "below_conduction_edge_in_hse06_ev": 0.57}, {"from_charge": "+1", "to_charge": "+2", "above_valence_edge_in_hse06_ev": 1.91, "below_conduction_edge_in_hse06_ev": 3.46}, {"from_charge": "+1", "to_charge": "0", "above_valence_edge_in_hse06_ev": 5.53, "below_conduction_edge_in_hse06_ev": -0.16, "notes_on_hse06": ["Here it lies within the conduction band."]}, {"from_charge": "0", "to_charge": "+1", "above_valence_edge_in_hse06_ev": 2.27, "below_conduction_edge_in_hse06_ev": 3.1}, {"from_charge": "0", "to_charge": "−1", "above_valence_edge_in_hse06_ev": 5.3, "below_conduction_edge_in_hse06_ev": 0.08}, {"from_charge": "−1", "to_charge": "0", "above_valence_edge_in_hse06_ev": 3.13, "below_conduction_edge_in_hse06_ev": 2.24}], "u_by_charge_in_hse06_ev": {"+2": 0.64, "+1": 0.07, "0": 0.73}, "states_in_hse06": [{"charge": "+3", "unpaired_electrons": 0, "lowest_of_the_charges_tried_at_fermi_levels": "below 2.80 eV", "formation_energy_in_r2scan_ev": -1.93, "correction_included_in_hse06_ev": 1.44, "bonds_of_the_added_W": "O at 1.81, O at 1.82, O at 1.92, O at 1.93, O at 1.94, O at 2.11 Å", "unpaired_electrons_tried_in_either_method": [0], "starts": {"HSE06": 1, "r²SCAN": 7}, "largest_force_ev_per_angstrom": 0.026, "relaxed_positions_of_atoms_that_moved_over_0.15_angstrom": {"Al1": [9.64, 8.83, 8.01], "Al2": [11.84, 6.93, 7.29], "Al3": [11.82, 4.54, 5.91], "Al5": [8.51, 8.6, 0.67], "Al7": [7.29, 9.35, 9.48], "Al17": [1.87, 10.78, 10.24], "Al18": [3.46, 1.25, 0.92], "La21": [5.67, 9.65, 1.64], "La27": [6.33, 10.13, 5.34], "La30": [1.19, 9.39, 7.0], "La31": [8.29, 0.65, 3.05], "La35": [4.83, 7.08, 8.14], "La36": [10.28, 0.88, 6.11], "La37": [7.28, 1.5, 8.58], "La38": [1.04, 2.16, 8.12], "La39": [1.03, 6.13, 3.64], "O42": [6.66, 6.24, 9.15], "O43": [5.56, 9.39, 9.14], "O44": [6.56, 11.09, 3.23], "O46": [7.6, 8.23, 5.03], "O47": [4.77, 0.46, 8.04], "O50": [3.18, 5.51, 7.79], "O53": [12.24, 10.57, 9.74], "O55": [10.54, 9.85, 6.89], "O56": [2.5, 11.45, 8.69], "O58": [3.78, 3.01, 0.84], "O60": [11.33, 5.44, 0.92], "O63": [2.82, 2.48, 6.69], "O64": [12.32, 8.82, 0.17], "O66": [10.06, 7.2, 7.4], "O67": [11.52, 3.12, 9.99], "O75": [4.14, 0.53, 2.31], "O76": [11.97, 5.22, 7.52], "O78": [3.16, 9.99, -1.18], "O79": [1.47, 4.4, 5.07], "O82": [11.72, 2.84, 6.12], "O83": [4.93, 8.85, 3.89], "O84": [0.52, 7.53, 8.63], "O87": [10.09, 9.0, 9.69], "O90": [4.43, 7.7, 1.6], "O91": [7.9, 8.72, 7.98], "O93": [7.09, 8.97, -0.32], "O94": [0.65, 0.17, 6.75], "O95": [3.67, 9.36, 7.39], "O97": [7.5, 7.79, 1.96], "O98": [1.75, 1.04, 0.61], "O103": [10.48, 5.19, 4.93], "W105": [4.15, 10.46, 8.75]}}, {"charge": "+2", "unpaired_electrons": 1, "carriers": "on or beside the defect", "lowest_of_the_charges_tried_at_fermi_levels": "above 2.80 eV and below 3.45 eV", "formation_energy_in_r2scan_ev": 0.22, "correction_included_in_hse06_ev": 0.75, "bonds_of_the_added_W": "O at 1.81, O at 1.92, O at 1.95, O at 1.98, O at 2.09, O at 2.17 Å", "atoms_with_most_spin": [{"atom": "W105", "spin": 0.73}], "other_minima": [{"uncorrected_energy_over_this_in_hse06_ev": 0.18, "unpaired_electrons": 1}], "unpaired_electrons_tried_in_either_method": [1], "starts": {"HSE06": 3, "r²SCAN": 10}, "largest_force_ev_per_angstrom": 0.005, "relaxed_positions_of_atoms_that_moved_over_0.15_angstrom": {"Al1": [9.56, 8.91, 7.97], "Al2": [11.74, 7.0, 7.27], "Al3": [11.84, 4.54, 5.98], "Al5": [8.55, 8.59, 0.7], "Al7": [7.26, 9.4, 9.54], "Al12": [4.43, 2.42, 10.56], "Al17": [1.87, 10.65, 10.31], "Al18": [3.44, 1.23, 0.95], "La21": [5.7, 9.65, 1.66], "La23": [2.44, 7.41, 0.27], "La27": [6.26, 10.09, 5.43], "La30": [1.39, 9.33, 7.0], "La34": [6.32, 6.03, 11.34], "La35": [4.81, 7.11, 8.12], "La38": [1.08, 2.04, 8.18], "La39": [1.05, 6.1, 3.62], "O42": [6.7, 6.31, 9.13], "O43": [5.49, 9.28, 9.33], "O44": [6.55, 11.07, 3.26], "O46": [7.59, 8.21, 5.06], "O47": [4.86, 0.4, 8.0], "O50": [3.19, 5.48, 7.81], "O53": [12.16, 10.61, 9.85], "O55": [10.5, 9.88, 6.85], "O56": [2.49, 11.3, 8.73], "O58": [3.78, 2.99, 0.89], "O64": [12.2, 8.76, 0.14], "O67": [11.53, 3.14, 9.96], "O68": [3.17, 3.12, 9.6], "O74": [7.78, 11.05, 9.72], "O75": [4.14, 0.51, 2.33], "O76": [11.92, 5.31, 7.55], "O77": [9.34, 7.18, 0.07], "O78": [3.01, 9.75, -1.08], "O82": [11.76, 2.83, 6.22], "O83": [4.93, 8.83, 3.88], "O84": [0.45, 7.6, 8.61], "O87": [10.0, 9.07, 9.66], "O88": [4.29, 0.62, 10.73], "O89": [1.97, 8.22, 2.68], "O90": [4.46, 7.69, 1.58], "O91": [7.81, 8.96, 7.94], "O93": [7.14, 8.96, -0.28], "O94": [0.7, 0.11, 6.76], "O95": [3.77, 9.26, 7.33], "O96": [5.6, 2.81, 6.82], "O97": [7.55, 7.77, 2.0], "O98": [1.74, 1.01, 0.62], "O102": [7.48, 0.87, 6.19], "O103": [10.49, 5.16, 4.97], "W105": [4.2, 10.44, 8.82]}}, {"charge": "+1", "unpaired_electrons": 2, "carriers": "on or beside the defect", "lowest_of_the_charges_tried_at_fermi_levels": "above 3.45 eV and below 3.51 eV", "formation_energy_in_r2scan_ev": 2.82, "correction_included_in_hse06_ev": 0.3, "bonds_of_the_added_W": "O at 1.86, O at 1.91, O at 1.93, O at 2.08, O at 2.12 Å", "atoms_with_most_spin": [{"atom": "W105", "spin": 1.44}, {"atom": "O95", "spin": 0.13, "from_the_added_atom_angstrom": 2.1, "bonds": "W at 2.08, La at 2.37, La at 2.54, La at 2.64 Å"}], "other_minima": [{"uncorrected_energy_over_this_in_hse06_ev": 0.09, "unpaired_electrons": 0}, {"uncorrected_energy_over_this_in_hse06_ev": 0.17, "unpaired_electrons": 2}], "unpaired_electrons_tried_in_either_method": [0, 2], "starts": {"HSE06": 3, "r²SCAN": 16}, "largest_force_ev_per_angstrom": 0.021, "relaxed_positions_of_atoms_that_moved_over_0.15_angstrom": {"Al17": [1.98, 10.5, 10.65], "O53": [12.2, 10.54, 10.42], "O56": [2.5, 10.66, 8.9]}}, {"charge": "0", "unpaired_electrons": 1, "carriers": "on or beside the defect", "lowest_of_the_charges_tried_at_fermi_levels": "above 3.51 eV and below 4.24 eV", "formation_energy_in_r2scan_ev": 5.52, "bonds_of_the_added_W": "O at 1.88, O at 1.97, O at 2.00, O at 2.06, O at 2.14 Å", "atoms_with_most_spin": [{"atom": "W105", "spin": 0.69}], "other_minima": [{"uncorrected_energy_over_this_in_hse06_ev": 0.37, "unpaired_electrons": 3}, {"uncorrected_energy_over_this_in_hse06_ev": 0.83, "unpaired_electrons": 1}], "unpaired_electrons_tried_in_either_method": [1, 3], "starts": {"HSE06": 4, "r²SCAN": 20}, "largest_force_ev_per_angstrom": 0.009, "relaxed_positions_of_atoms_that_moved_over_0.15_angstrom": {"Al1": [8.99, 8.99, 8.16], "Al2": [11.43, 7.14, 7.28], "Al4": [4.42, 1.69, 6.59], "Al5": [8.2, 8.62, 0.67], "Al6": [3.01, 5.52, 9.27], "Al7": [6.6, 9.84, 9.84], "Al8": [3.9, 4.15, 2.08], "Al9": [6.89, 2.63, 5.46], "Al11": [11.64, 8.93, 9.98], "Al12": [4.61, 2.92, 9.97], "Al13": [7.56, 3.16, -0.11], "Al14": [7.01, 3.78, 2.37], "Al17": [2.01, 10.33, 10.73], "Al18": [3.76, 1.39, 0.24], "Al19": [4.91, 1.54, 3.42], "La21": [4.92, 9.86, 1.44], "La22": [1.89, 2.0, 4.59], "La23": [2.27, 7.28, 0.52], "La24": [8.06, 5.47, 7.63], "La25": [3.75, 4.8, 6.2], "La27": [6.05, 10.2, 5.15], "La28": [9.54, 0.04, 11.26], "La30": [1.91, 8.77, 7.02], "La32": [9.43, 6.09, 1.86], "La35": [5.26, 7.4, 8.22], "La36": [10.59, 0.69, 6.13], "La37": [7.59, 1.08, 8.24], "La38": [1.34, 1.42, 8.39], "O43": [5.03, 10.7, 10.49], "O45": [9.05, 2.21, 10.51], "O46": [7.39, 8.32, 4.9], "O47": [5.26, 0.48, 7.57], "O48": [7.44, 2.26, 1.42], "O50": [3.03, 6.43, 7.73], "O51": [6.34, 2.76, 10.01], "O52": [7.63, 4.68, 0.78], "O54": [4.04, 6.58, 10.26], "O55": [9.26, 10.19, 6.91], "O56": [2.74, 9.98, 9.12], "O57": [8.18, 4.69, 3.43], "O58": [3.96, 3.28, 0.38], "O59": [9.06, 10.05, 1.17], "O66": [9.66, 7.45, 7.41], "O67": [11.79, 2.98, 9.85], "O68": [3.92, 4.09, 8.91], "O69": [9.8, 1.72, 8.06], "O71": [8.17, 3.72, 5.97], "O72": [6.42, 2.61, 3.74], "O73": [10.78, 7.64, 3.12], "O74": [7.8, 11.1, 9.75], "O75": [4.14, 0.97, 1.91], "O76": [11.73, 5.48, 7.61], "O77": [9.1, 7.3, -0.06], "O78": [2.6, 9.68, 0.6], "O80": [5.52, 4.82, 2.25], "O81": [4.21, 0.95, 4.99], "O82": [11.99, 2.69, 6.48], "O84": [0.33, 7.7, 8.55], "O87": [9.97, 9.22, 9.59], "O88": [3.82, 1.36, 9.67], "O89": [1.73, 7.99, 2.93], "O90": [4.33, 7.46, 1.81], "O91": [7.26, 8.79, 8.47], "O92": [3.75, 3.04, 3.43], "O93": [6.66, 9.07, -0.17], "O94": [0.63, -0.43, 7.2], "O96": [5.53, 3.02, 6.47], "O97": [7.41, 7.58, 1.94], "O98": [1.98, 1.21, 0.1], "O99": [10.47, 0.84, 1.95], "O100": [12.16, 0.73, 4.1], "O101": [12.08, 7.83, 5.83], "O102": [7.44, 0.98, 5.73], "W105": [4.44, 10.7, 8.43]}}, {"charge": "−1", "unpaired_electrons": 2, "carriers": "on or beside the defect", "lowest_of_the_charges_tried_at_fermi_levels": "above 4.24 eV", "formation_energy_in_r2scan_ev": 9.03, "correction_included_in_hse06_ev": -0.04, "bonds_of_the_added_W": "O at 2.00, O at 2.02, O at 2.07, O at 2.12, O at 2.16, Al at 2.63 Å", "atoms_with_most_spin": [{"atom": "W105", "spin": 1.4}, {"atom": "O56", "spin": 0.11, "from_the_added_atom_angstrom": 2.1, "bonds": "Al at 1.79, W at 2.07, La at 2.42, La at 3.17 Å"}], "other_minima": [{"uncorrected_energy_over_this_in_hse06_ev": 0.52, "unpaired_electrons": 4}], "unpaired_electrons_tried_in_either_method": [0, 2, 4], "starts": {"HSE06": 2, "r²SCAN": 16}, "largest_force_ev_per_angstrom": 0.042, "relaxed_positions_of_atoms_that_moved_over_0.15_angstrom": {"Al1": [9.02, 8.97, 8.17], "Al2": [11.47, 7.15, 7.28], "Al4": [4.41, 1.71, 6.59], "Al5": [8.19, 8.62, 0.67], "Al6": [3.01, 5.51, 9.27], "Al7": [6.58, 9.8, 9.81], "Al8": [3.9, 4.16, 2.09], "Al9": [6.89, 2.64, 5.47], "Al11": [11.66, 8.93, 9.98], "Al12": [4.64, 2.94, 9.98], "Al13": [7.58, 3.17, -0.09], "Al14": [7.01, 3.79, 2.38], "Al17": [2.02, 10.31, 10.71], "Al18": [3.75, 1.4, 0.22], "Al19": [4.89, 1.56, 3.42], "La21": [4.9, 9.9, 1.43], "La22": [1.88, 2.01, 4.61], "La23": [2.27, 7.28, 0.52], "La24": [8.04, 5.5, 7.65], "La25": [3.76, 4.81, 6.19], "La27": [5.98, 10.19, 5.18], "La28": [9.53, 0.02, 11.28], "La30": [1.98, 8.81, 7.06], "La32": [9.44, 6.09, 1.85], "La35": [5.25, 7.42, 8.21], "La36": [10.59, 0.7, 6.17], "La37": [7.53, 1.05, 8.26], "La38": [1.4, 1.41, 8.44], "O43": [5.0, 10.67, 10.57], "O45": [9.08, 2.21, 10.55], "O46": [7.4, 8.34, 4.9], "O47": [5.22, 0.48, 7.54], "O48": [7.45, 2.27, 1.44], "O50": [3.03, 6.41, 7.72], "O51": [6.37, 2.77, 10.02], "O52": [7.64, 4.69, 0.79], "O53": [12.2, 10.53, 10.4], "O54": [4.03, 6.59, 10.27], "O55": [9.28, 10.18, 6.92], "O56": [2.71, 9.82, 9.14], "O57": [8.19, 4.7, 3.44], "O58": [3.97, 3.3, 0.39], "O59": [9.04, 10.05, 1.18], "O66": [9.69, 7.44, 7.4], "O67": [11.79, 2.97, 9.83], "O68": [3.95, 4.1, 8.92], "O69": [9.72, 1.75, 8.05], "O71": [8.16, 3.74, 5.97], "O72": [6.42, 2.63, 3.75], "O73": [10.78, 7.65, 3.12], "O74": [7.8, 11.05, 9.76], "O75": [4.09, 1.01, 1.92], "O76": [11.74, 5.48, 7.61], "O77": [9.1, 7.3, -0.06], "O78": [2.56, 9.7, 0.65], "O80": [5.53, 4.83, 2.26], "O81": [4.18, 0.97, 4.99], "O82": [11.98, 2.69, 6.49], "O84": [0.34, 7.69, 8.56], "O87": [9.99, 9.21, 9.6], "O88": [3.87, 1.4, 9.69], "O89": [1.74, 8.0, 2.93], "O90": [4.32, 7.47, 1.79], "O91": [7.32, 8.71, 8.49], "O92": [3.75, 3.07, 3.46], "O93": [6.65, 9.04, -0.17], "O94": [0.64, -0.39, 7.24], "O96": [5.53, 3.03, 6.46], "O97": [7.42, 7.57, 1.95], "O98": [1.97, 1.21, 0.04], "O99": [10.46, 0.83, 1.97], "O100": [12.16, 0.73, 4.11], "O101": [12.1, 7.82, 5.81], "O102": [7.44, 0.99, 5.74], "W105": [4.49, 10.67, 8.48]}}]}